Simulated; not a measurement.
{"formula": "Hf2Mn2In", "space_group": "Cmmm", "property": "magnetic ground state among collinear orders", "method": {"name": "r²SCAN", "program": "dft", "known_error": "On metals of V to Ni other than oxides and halides in our tests, it told rightly whether a magnet has a net moment or is an antiferromagnet in 82 of 96, made strong magnets' net moments 14% too large on average, and gave moments to 13 of 22 that have no magnetic order. Its competing phases and elements may have used any of our builds. Put on one zero, their energies agreed within 0.13 meV per atom in nine of ten, but about one magnetic run in fifty ended in another state."}, "notes": ["The moments are spins alone, and a site's is that within a sphere whose radius is about 0.4 of its atom's shortest bond.", "The values with spin–orbit coupling rest on a further run, with no atom moved and the spins started along c. All the others leave it out.", "Plain r²SCAN's moments in the antiferromagnetic metals that we tested were about right where the measured ones are large, but 1 to 2 μB too high where those are about 2 μB or less. Plain r²SCAN also gives moments, small or large, to many metals that have no magnetic order.", "r²SCAN's large moments on Mn made several metals' volumes over 5% too large in our tests."], "caution": "Some of these results are doubtful; see the notes after them.", "values": {"magnetic_order": "antiferromagnetic", "kind_of_order_is_decided_in_this_method": true, "net_moment_μB_per_formula_unit": 0.0, "site_moments_μB": {"Hf": [0.27, -0.27], "Mn": [3.42, -3.42]}, "with_spin_orbit": {"sizes_of_spin_moments_μB": {"Hf": 0.27, "Mn": 3.41}}, "without_it_on_the_same_k_points": {"sizes_of_spin_moments_μB": {"Hf": 0.27, "Mn": 3.41}}, "list_of_orders": [{"order": "the ground state's order (spins opposed in none of the Mn–Mn pairs at 2.61 Å, none at 3.11 Å and all at 5.52 Å)", "energy_meV_per_magnetic_atom": -4.6}, {"order": "parallel spins", "energy_meV_per_magnetic_atom": 0}, {"order": "spins opposed in none of the Mn–Mn pairs at 2.61 Å, all at 3.11 Å and all at 5.52 Å", "energy_meV_per_magnetic_atom": 28}, {"order": "spins opposed in half of the Mn–Mn pairs at 2.61 Å, none at 3.11 Å and none at 5.52 Å", "energy_meV_per_magnetic_atom": 40}, {"order": "spins opposed in all of the Mn–Mn pairs at 2.61 Å, all at 3.11 Å and none at 5.52 Å", "energy_meV_per_magnetic_atom": 122}]}, "structure": {"cell": {"a": 4.398, "b": 13.776, "c": 3.134}, "sites": [["Hf", "4i", 0, 0.1305, 0], ["Mn", "4j", 0, 0.3016, 0.5], ["In", "2c", 0.5, 0, 0.5]], "relaxed_in": "r²SCAN", "starting_structure": "a calculated one from the Alexandria database"}, "ground_state": {"method": "r²SCAN", "program": "dft", "energy_above_hull_meV_per_atom": 133}, "notes_on_the_results": {"notes": ["By their coarse meshes of k-points, the list's energies can be several meV off.", "The crystal's relaxation moved far from the starting structure.", "Another structure of this formula, one built by analogy with a form of Hf₂Ni₂In, in space group P4/mbm, lies 62 meV per atom below the crystal.", "Spins are parallel out to 5.40 Å, and opposed in all of the Mn–Mn pairs at 5.47 Å and in none at 6.27 Å. The spins form (010) layers 1.4 to 5.5 Å apart, two up and two down.", "This is the lowest state found from 29 collinear starts. The list's distances and energies, per Mn, are from rougher runs with fewer k-points, on one structure close to the final one. With the two compared states relaxed and with the full k-points, this state lies 11.8 meV per Mn below parallel spins. The list leaves out further states, from +123 up."]}}